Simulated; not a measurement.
{"formula": "HgTe", "space_group": "Fm-3m", "property": "surface energy and work function", "of": {"face": "(1 1 0)", "termination": "half a plane of HgTe, with HgTe at 2.14 Å beneath it as cut"}, "method": {"name": "r²SCAN+rVV10 on a slab", "program": "dft", "known_error": "In our r²SCAN tests, work functions were 0.2 eV too low on average and up to 0.7 (37 faces of 16 crystals), and five elements' mean surface energies within 21% of measurement; compounds' are untested."}, "notes": ["The surface stress is rough: in our test on one face of a metal, it went from 0.8 to 1.9 N/m with the mesh and the thickness.", "The cut leaves half of one plane on each side, and a face that ends in a whole plane can have very different values.", "The cut breaks 15.5 Hg–Te (3.02 Å) bonds per nm², for the two new faces together.", "The slab is bare and stoichiometric. A learned potential (PET-OMat) chose its cut and starting positions, from which r²SCAN+rVV10 relaxed it, with its middle held. A reconstruction may have been missed, and no other thickness was tried.", "The values leave out spin–orbit coupling.", "The remaining notes are on the crystal's structure and ground state.", "A real form can lie above another if it is made at high pressure or temperature. DFT can also misrank two forms, as r²SCAN puts rutile above anatase, and hcp Co above bcc."], "structure": {"cell": {"a": 6.045}, "sites": [["Hg", "4a", 0, 0, 0], ["Te", "4b", 0.5, 0.5, 0.5]], "relaxed_in": "r²SCAN+rVV10", "starting_structure": "a calculated one from the Materials Project", "slab": {"atoms": 28, "thickness_A": 15.0, "surface_cell": {"a": 6.04, "b": 8.55, "gamma": 90.0}}}, "values": {"surface_energy_J_per_m2": 0.53, "work_function_eV": 4.98, "tensile_surface_stress_averaged_over_directions_N_per_m": 0.7, "outer_atoms_move_out_from_slab_middle_A": {"Hg": -0.38, "Te": -0.07}}, "measured": ["Measured on HgTe (F-43m): work function 5.9 eV."], "ground_state": {"method": "r²SCAN+rVV10", "program": "dft", "energy_above_hull_meV_per_atom": 94, "magnetic_order": "none"}, "notes_on_the_results": {"notes": ["Another cut of this face gives 0.55 J/m².", "The remaining notes are on the crystal's structure and ground state.", "The crystal lies 94 meV per atom above another structure of this formula, a measured one (COD 1537778) in space group F-43m."]}, "run_times": {"this_property": ["The learned potential PET-OMat, first guess at the structure, which DFT may not use (2 atoms): 12 s on 4 vCPUs (AMD EPYC).", "The learned potential PET-OMat, screening and relaxations of candidate slabs, 4 runs (at most 112 atoms): from 62 s to 2.5 min (both of those: 1 face) on 16 vCPUs (AMD EPYC), summing to 6.8 min.", "r²SCAN+rVV10 relaxation in a fixed cell, 5 runs (cell with vacuum): from 9 s (10 atoms, 81 k-points, 4 steps) to 85 s (48 atoms, 18 k-points, 5 steps) on 16 vCPUs (AMD EPYC), summing to 3.5 min.", "r²SCAN+rVV10 single point, 5 runs: from 20 s (2 atoms, 3,888 k-points) to 72 s (48 atoms, 36 k-points, cell with vacuum) on 16 vCPUs (AMD EPYC), summing to 3.4 min.", "r²SCAN+rVV10 single point, 5 runs: from 26 s (10 atoms, 169 k-points, cell with vacuum) to 60 s (4 atoms, 1,953 k-points) on 4 vCPUs (AMD EPYC), summing to 3.5 min.", "Together these used 3.9 vCPU-hours.", "These runs were for 5 cuts of its faces together."]}}